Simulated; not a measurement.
{"formula": "Cs2FeAlSe4", "space_group": "C2", "property": "relaxed structure and formation energy", "method": {"name": "r²SCAN+rVV10", "program": "dft"}, "notes": ["A learned potential took the relaxation's first steps, and DFT finished it. No distortion of lower symmetry was looked for, except any that an order of spins or orbitals brings, so the crystal may be unstable against one.", "The hull is built from a list of measured and predicted phases of these elements, in the same method. Most of those were relaxed by a learned potential and then loosely by DFT, which in a few left the potential's cell as it was.", "In our tests the cohesive energies of 22 transition metals missed by 0.4 eV per atom on average, and a compound carries its elements' errors in proportion.", "A label such as Cs1 counts that element's sites, in the structure's order.", "Our list of phases has no other structure of this formula, so none was compared.", "Its gap is called direct or indirect in the zone of the magnetic cell, which is twice as large as the crystal's primitive cell and folds its bands.", "Without a U, the gap in r²SCAN+rVV10 of a compound with moments on an open d shell can be several times too narrow.", "r²SCAN+rVV10 can choose the wrong magnetic order, or give one to a crystal that really has none."], "values": {"formation_energy_eV_per_atom": -1.14, "energy_above_hull_meV_per_atom": 41, "cohesive_energy_eV_per_atom": 3.77, "band_gap_eV": 1.46, "gap_is_direct": false, "least_direct_gap_eV": 1.5, "density_g_per_cm3": 4.18, "volume_Å3_per_atom": 32.99, "magnetic_order": "antiferromagnetic", "kind_of_order_is_decided_in_this_method": true, "net_moment_μB_per_formula_unit": 0.0, "dimensions_of_bonding": 3, "is_polar": true, "nearest_neighbours_Å": {"Al–Se": 2.39, "Fe–Se": 2.4, "Cs–Se": 3.71}, "neighbours": {"Cs1": "8 Se at 3.71 to 3.82 Å", "Cs2": "8 Se (6 at 3.73 and 2 at 3.81 Å)", "Fe": "4 Se (2 at 2.40 and 2 at 2.41 Å) [FeSe₄ tetrahedron, angles 103 to 115°]", "Al": "4 Se at 2.39 Å [AlSe₄ tetrahedron, angles 103 to 114°]", "Se1": "1 Al at 2.39 Å, 1 Fe at 2.40 Å (Al–Se–Fe 77°) and 4 Cs at 3.71 to 3.81 Å", "Se2": "1 Al at 2.39 Å, 1 Fe at 2.41 Å (Al–Se–Fe 77°) and 4 Cs (3 at 3.73 and 1 at 3.82 Å)"}, "shortest_distances_of_other_pairs_Å": {"Fe–Al": 2.99}, "lowest_mixture_of_other_formulas": [{"formula": "CsAlSe2", "space_group": "C2/c", "share_of_atoms": 0.5, "formation_energy_eV_per_atom": -1.388, "structure_is_from": "OQMD"}, {"formula": "CsFeSe2", "space_group": "Immm", "share_of_atoms": 0.5, "formation_energy_eV_per_atom": -0.975, "structure_is_by_analogy": true}], "energy_above_that_mixture_meV_per_atom": 41}, "structure": {"cell": {"a": 7.626, "b": 12.582, "c": 5.972, "beta": 112.9}, "sites": [["Cs", "2a", 0, 0, 0], ["Cs", "2b", 0, 0.2869, 0.5], ["Fe", "2a", 0, 0.6414, 0], ["Al", "2b", 0, 0.6463, 0.5], ["Se", "4c", 0.1887, 0.5386, 0.3494], ["Se", "4c", 0.1888, 0.7493, 0.8461]], "relaxed_in": "r²SCAN+rVV10", "before_relaxation": {"source": "a calculated one from the Open Quantum Materials Database", "space_group": "C2", "cell": {"a": 7.945, "b": 12.91, "c": 5.983, "beta": 112.07}, "sites": [["Cs", "2a", 0, 0, 0], ["Cs", "2b", 0, 0.2851, 0.5], ["Fe", "2a", 0, 0.6398, 0], ["Al", "2b", 0, 0.6452, 0.5], ["Se", "4c", 0.1835, 0.5398, 0.3474], ["Se", "4c", 0.1837, 0.7456, 0.8448]]}}, "notes_on_the_results": {"notes": ["Through its 4 Se, Fe shares edges with 2 Al. Through its 4 Se, Al shares edges with 2 Fe. That count leaves out Cs.", "The formation energy is relative to bcc Cs, ferromagnetic bcc Fe, fcc Al and trigonal Se."], "on_the_method": {"known_error": "On compounds with a large volume per atom in our tests, it missed measured formation enthalpies by 0.06 eV per atom and volumes by 1.7% on average. Its competing phases and elements may have used any of our builds. Put on one zero, their energies agreed within 0.13 meV per atom in nine of ten, but about one magnetic run in fifty ended in another state."}}, "run_times": {"relaxation_and_ground_state": ["The learned potential PET-OMat, first guess at the structure, which DFT may not use (8 atoms): 7 s on 4 vCPUs (Intel Xeon).", "r²SCAN+rVV10 single point, 8 runs: from 14 s (8 atoms, 36 k-points, light settings) to 29 s (16 atoms, 18 k-points, spin-polarised, light settings) on 4 vCPUs (Intel Xeon), summing to 3.0 min.", "r²SCAN+rVV10 single point, 6 runs (spin-polarised): from 12 s (16 atoms, 20 k-points, light settings) to 26 s (16 atoms, 80 k-points) on 16 vCPUs (Intel Xeon), summing to 1.7 min.", "r²SCAN+rVV10 relaxation (8 atoms, 30 k-points, spin-polarised, 6 steps): 25 s on 16 vCPUs (Intel Xeon).", "r²SCAN+rVV10 single point with band energies, 3 runs (16 atoms, 80 k-points, spin-polarised): from 39 s (bands at 31 k-points) to 61 s (bands at 68 k-points) on 16 vCPUs (Intel Xeon), summing to 2.4 min.", "Together these used 85 vCPU-minutes."]}}